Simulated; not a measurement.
{"formula": "EuPd3B", "space_group": "Pm-3m", "property": "relaxed structure and formation energy", "method": {"name": "r²SCAN", "program": "dft", "known_error": "On alloys and other crystals with few anions or none in our tests, it missed measured formation enthalpies by 0.05 eV per atom and volumes by 1.5% on average. Its competing phases and elements may have used any of our builds. Put on one zero, their energies agreed within 0.13 meV per atom in nine of ten, but about one magnetic run in fifty ended in another state."}, "notes": ["A learned potential took the relaxation's first steps, and DFT finished it. No distortion of lower symmetry was looked for, except any that an order of spins or orbitals brings, so the crystal may be unstable against one.", "The hull is built from a list of measured and predicted phases of these elements, in the same method. Most of those were relaxed by a learned potential and then loosely by DFT, which in a few left the potential's cell as it was.", "In our tests the cohesive energies of 22 transition metals missed by 0.4 eV per atom on average, and a compound carries its elements' errors in proportion.", "The states at the Fermi level are averaged over about 0.1 eV.", "A real form can lie above another if it is made at high pressure or temperature. DFT can also misrank two forms, as r²SCAN puts rutile above anatase, and hcp Co above bcc.", "r²SCAN puts Eu's filled 4f levels too high, which narrows the gap of a compound of divalent Eu or closes it, and its volume can be 5% too small. It also binds trivalent Eu too weakly, by about 0.6 eV for each Eu atom beyond its usual error, in our test against measurement.", "r²SCAN can choose the wrong magnetic order in a metal."], "caution": "Some of these results are doubtful; see the notes after them.", "structure": {"cell": {"a": 4.337}, "sites": [["Eu", "1a", 0, 0, 0], ["Pd", "3c", 0, 0.5, 0.5], ["B", "1b", 0.5, 0.5, 0.5]], "relaxed_in": "r²SCAN", "before_relaxation": {"source": "a calculated one from the Materials Project", "space_group": "Pm-3m", "cell": {"a": 4.34}, "sites": [["Eu", "1a", 0, 0, 0], ["Pd", "3c", 0, 0.5, 0.5], ["B", "1b", 0.5, 0.5, 0.5]]}}, "values": {"formation_energy_eV_per_atom": -0.515, "energy_above_hull_meV_per_atom": 134, "cohesive_energy_eV_per_atom": 4.65, "band_gap_eV": 0.0, "states_at_fermi_level_per_eV_per_atom": 1.06, "unenhanced_sommerfeld_coefficient_mJ_per_K2_per_mol_of_atoms": 2.51, "density_g_per_cm3": 9.81, "volume_Å3_per_atom": 16.32, "magnetic_order": "antiferromagnetic", "kind_of_order_is_decided_in_this_method": true, "net_moment_μB_per_formula_unit": 0.0, "dimensions_of_bonding": 3, "is_polar": false, "nearest_neighbours_Å": {"Pd–B": 2.17, "Eu–Pd": 3.07}, "neighbours": {"Eu": "12 Pd at 3.07 Å [cuboctahedron]", "Pd": "2 B at 2.17 Å (180° apart), 4 Eu at 3.07 Å and 8 Pd at 3.07 Å", "B": "6 Pd at 2.17 Å [BPd₆ octahedron]"}, "lowest_mixture_of_other_formulas": [{"formula": "Eu2Pd6B", "space_group": "Fm-3m", "share_of_atoms": 0.643, "formation_energy_eV_per_atom": -0.687, "structure_is_by_analogy": true}, {"formula": "EuPd4B", "space_group": "Pnma", "share_of_atoms": 0.257, "formation_energy_eV_per_atom": -0.591, "structure_is_by_analogy": true}, {"formula": "EuB6", "space_group": "Pm-3m", "share_of_atoms": 0.1, "formation_energy_eV_per_atom": -0.55, "structure_is_from": "the Materials Project"}], "energy_above_that_mixture_meV_per_atom": 134}, "measured": ["Measured: volume 14.78 Å³/atom (diffraction)."], "notes_on_the_results": {"notes": ["In a separate calculation of its elastic constants at 0 K, a strain lowered the structure's energy, so it came out mechanically unstable. These values are for it undistorted.", "The formation energy is relative to distorted bcc Eu (antiferromagnetic in r²SCAN), fcc Pd (ferromagnetic in r²SCAN, unlike the real metal; the moments lower that metal by about 10 meV per Pd atom) and α-rhombohedral B.", "Another structure of this formula, one from OQMD in space group P4mm, lies 74 meV per atom below the crystal. That structure has a formation energy of −0.589 eV per atom and 16.1 Å³ per atom, and is listed with 5 atoms in its primitive cell. On its own mesh of k-points, that structure's gap is zero in r²SCAN.", "The relaxed crystal is itself among the listed phases, one from the Materials Project, and the Materials Project or the COD lists a sample in its space group."]}, "run_times": {"relaxation_and_ground_state": ["r²SCAN single point, 9 runs (spin-polarised): from 8 s (5 atoms, 686 k-points, light settings) to 48 s (10 atoms, 512 k-points) on 4 vCPUs (AMD EPYC), summing to 2.7 min.", "r²SCAN relaxation (5 atoms, 500 k-points, spin-polarised, 4 steps): 12 s on 4 vCPUs (AMD EPYC).", "r²SCAN single point with band energies (10 atoms, 512 k-points, bands at 153 k-points, spin-polarised): 29 s on 16 vCPUs (AMD EPYC).", "Together these used 19 vCPU-minutes."]}}